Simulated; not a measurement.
{"formula": "Ta8Nb", "space_group": "I4/mmm", "property": "optical response and colour of a metal", "method": {"name": "r²SCAN", "program": "dft", "known_error": "In our tests on 21 metals, its reflectance near 633 nm missed the measured one by 4 percentage points in the median, but by 19 to 28 in copper, TiN and AuAl₂, and in an earlier test by 38 in VN."}, "notes": ["The spectrum is that of independent particles, without local fields or spin–orbit coupling. The free electrons' damping isn't calculated, but taken as 0.1 eV. The transitions between bands are smeared by 0.1 eV, and their lifetimes, which would smooth peaks and dips, are left out.", "A reflectance is a flat surface's at normal incidence, and the colour is that of its mirror reflection in daylight. They and ε are means over polarisations. The film is free-standing and has that mean ε, and the sunlight is AM1.5G. The sphere is far smaller than the wavelength, and a value for a range is a mean over photon energy. The dip is the lowest clear local minimum from 390 to 750 nm, and its place is only rough.", "The lowest plasmon is taken as the first energy at which ε₁ rises through zero with an ε₂ under 2, or under 5 if that zero is sharp. The strongest peak of energy loss can lie far higher. Over 8 eV ε₁ often grazes zero, so the plasmon can be many eV wide, and another zero could have counted. Its energy hasn't been tested against measurement."], "values": {"unscreened_plasma_energy_of_free_electrons_eV": 8.11, "least_unscreened_plasma_energy_over_polarisations_eV": 7.84, "polarisation_of_plasmon_and_onset": "none, as they are those of the mean ε", "lowest_plasmon_eV": 20.2, "interband_onset_eV": null, "reflectance_percent": {"450 nm": 42, "550 nm": 36, "633 nm": 53, "650 nm": 59}, "permittivity_at_633_nm": {"ε1": -4.2, "ε2": 6.8}, "dip_in_reflectance": {"wavelength_nm": 560, "reflectance_percent": 36}, "interband_ε2": {"0.5 eV": 12, "0.75 eV": 5.9, "1 eV": 6.0, "1.25 eV": 7.3, "1.5 eV": 7.3, "2 eV": 6.1, "3 eV": 16, "5 eV": 16}, "plasmonic_quality_−ε1/ε2_at_633_nm": 0.61, "colour_CIELAB": {"L*": 69, "a*": 11, "b*": -4, "C*": 12}, "sunlight_absorbed_by_an_opaque_piece_percent": 32, "daylight_through_a_10_nm_film_percent": 44, "width_of_hyperbolic_range_eV": 0.0, "absorption_of_a_small_sphere_in_water_um2_per_um3": {"400 to 700 nm": 19, "700 to 1350 nm": 3.6}, "mean_interband_ε2_from_800_to_2500_nm": 7.0}, "structure": {"cell": {"a": 9.913, "c": 3.303}, "sites": [["Ta", "8h", 0.3336, 0.3336, 0], ["Ta", "8i", 0.334, 0, 0], ["Nb", "2a", 0, 0, 0]], "relaxed_in": "r²SCAN", "starting_structure": "a calculated one from the Alexandria database"}, "ground_state": {"method": "r²SCAN", "program": "dft", "energy_above_hull_meV_per_atom": 8, "magnetic_order": "none"}, "notes_on_the_results": {"notes": ["The DFT code found the electrons' ground state again for the spectrum, with its own PAW datasets, at the structure that an earlier build had relaxed. The spectrum's ε₁ includes, at each photon energy, the part from the empty bands above those that are summed, and from the atoms' cores where their datasets allow that.", "The free electrons' plasma energy is 8.11 eV (7.8 across c and 8.6 along c). The mean ε₁ first rises through zero at 2.12 eV, but with an ε₂ of 7.5 that is too damped to count as a plasmon. The lowest zero that is sharp, or has little loss, is the plasmon at 20.20 eV.", "Up to 8 eV, the mean ε₂ of the transitions between bands has local peaks of 7.5 at 1.4 eV, 16 at 3.4 eV and 24 at 5.6 eV. It is already over 1 at 0.3 eV, the lowest energy that is looked at, so no onset is given. A clear window, in which it stays under 1 just above the plasmon, is looked for only where the plasmon lies under 5 eV.", "Between 0.5 and 5 eV, a small sphere of it in water absorbs with its most prominent peak at 1.99 eV, where its cross-section for each volume is 31 μm² per μm³ and ε is −3.3 + 6.8i. The sphere's plasmon needs ε₁ near −3.5 and a small ε₂."]}, "run_times": {"this_property": ["r²SCAN single point with independent-particle optics (9 atoms, 375 k-points, 96 empty bands, k·p interpolation between the k-points): 44 s on 16 vCPUs (Intel Xeon)."]}}